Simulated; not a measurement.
{"formula": "KNdSiSe4", "space_group": "P2_1", "property": "refractive index and optical absorption", "method": {"name": "r²SCAN+rVV10 by independent particles, moved to HSE06's gap, without excitons, local fields, phonons or spin–orbit coupling", "program": "our DFT code", "known_error": "We have no test with 4f electrons held in the core, and in our tests on 54 other crystals with direct gaps over 1.2 eV, it missed the refractive index measured below the gap by 3% on average."}, "notes": ["The 4f electrons of Nd are held in the core, so every transition from or to them is missing, and the real crystal can absorb light below these onsets.", "The onsets share the error of HSE06's gap. In our tests on six semiconductors with 4f electrons in the core, HSE06's gap was narrower than the measured one, mostly an edge of absorption, by 0.35 eV on average and by up to 0.6.", "Coordinates of k are in the reciprocal axes of the conventional cell.", "The remaining notes are on the crystal's structure and ground state.", "Nd is calculated as trivalent, with its 4f electrons held in the core, so their moment and levels are left out. Its PAW file is pslibrary's, regenerated with an added f projector that was set by agreement with VASP.", "The gap in r²SCAN+rVV10 is usually too narrow, but the 4f levels that are left out, above all Pr's and Tb's, can really lie inside a wide gap, and make the real one narrower still."], "values": {"refractive_index_at_long_wavelengths": 2.33, "electronic_permittivity": 5.42, "refractive_index_at_589_nm": 2.46, "refractive_index_at_589_nm_by_polarisation": {"nearly perpendicular to the ab plane": 2.39, "along b": 2.46, "at 6° from a": 2.52}, "birefringence_at_long_wavelengths": 0.096, "birefringence_at_589_nm": 0.127, "abbe_number": 13, "onset_of_direct_absorption_at_1_per_μm_eV": 3.22, "onset_above_band_gap_eV": 0.27, "onset_of_direct_absorption_at_10_per_μm_eV": 3.69, "direct_absorption_at_589_nm_per_μm": 0, "efficiency_of_an_ideal_solar_cell_0.5_μm_thick_by_direct_absorption_percent": 2.6}, "structure": {"cell": {"a": 6.747, "b": 6.956, "c": 8.858, "beta": 107.94}, "sites": [["K", "2a", 0.2357, 0, 0.4354], ["Nd", "2a", 0.2706, 0.0094, 0.948], ["Si", "2a", 0.2843, 0.4782, 0.1846], ["Se", "2a", 0.0884, 0.4768, 0.348], ["Se", "2a", 0.0888, 0.4332, 0.9276], ["Se", "2a", 0.4734, 0.7396, 0.765], ["Se", "2a", 0.4854, 0.747, 0.2202]], "relaxed_in": "r²SCAN+rVV10", "starting_structure": "a guess, made by putting other elements into another crystal's structure, and relaxing or resizing it with learned potentials"}, "ground_state": {"method": "r²SCAN+rVV10", "program": "our DFT code", "energy_above_hull_meV_per_atom": 0, "magnetic_order_without_4f_moments": "none"}, "notes_on_the_results": {"notes": ["Every transition is moved up by 0.53 eV, which makes the least direct gap 3.05 eV, as in HSE06. The band gap in HSE06 is 2.95 eV, and without phonons nothing is absorbed between the two.", "The transition across r²SCAN+rVV10's least direct gap, at the zone-boundary point k = (0.5, 0, −0.5), is forbidden or nearly so: its Kane energy 2|p|²/m is under 0.01 eV. The first transition at that point whose mean Kane energy is 1 eV or more lies 0.94 eV higher.", "Some polarisation reaches 1 per μm at 3.14 eV, and at 3.31 eV all of them do, a spread of 0.17 eV. The first polarisation lies along b and the last at 34° from c, 90° apart.", "Up to 10 eV, the mean ε₂, smoothed by 0.1 eV, has a peak of 9.0 at 6.9 eV.", "Sunlight (AM1.5G) offers 2.1 mA/cm² above the band gap of 2.95 eV, of which a film 500 nm thick on a mirror, with no reflection at its front, absorbs 1.1 by direct transitions. With only the radiative loss of a perfect absorber with that gap, a film's efficiency would be 2.6%."]}, "run_times": {"this_property": ["Our DFT code, HSE06 single point with band energies (14 atoms, 24 k-points, bands at 8 k-points): 5.4 min on 16 vCPUs (Intel Xeon).", "Our DFT code, r²SCAN+rVV10 single point with independent-particle optics (14 atoms, 48 k-points, 24-point k-mesh for the optics, 169 bands, k·p interpolation between the k-points): 3.1 min on 4 vCPUs (Intel Xeon).", "Our DFT code, r²SCAN+rVV10 single point with independent-particle optics (14 atoms, 48 k-points, 1 k-point for the optics, 41 empty bands): 2.2 min on 4 vCPUs (Intel Xeon).", "Together these used 1.8 vCPU-hours."]}}